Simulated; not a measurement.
{"formula": "Ta3BC2", "space_group": "I4/mmm", "property": "electric field gradients and quadrupole couplings", "method": {"name": "r²SCAN", "program": "dft", "known_error": "In our tests on 74 crystals, 83 quadrupole couplings of various elements lay typically 10% from the measured ones, and within 25% four times in five, though small ones can be far off."}, "notes": ["The gradients are for atoms at rest. Vzz is the tensor's principal value of largest size. A coupling is the size of eQVzz/h, for the isotope's tabulated quadrupole moment Q (Stone, IAEA, INDC(NDS)-0833, 2021). A site's number counts its element's sites in the structure's order.", "Spin–orbit coupling is left out, which can move the gradients at and beside Ta. In our tests it moved some heavy elements' by next to nothing, and Bi's in Bi₂Se₃ by over half."], "caution": "Some of these results are doubtful; see the notes after them.", "structure": {"cell": {"a": 3.18, "c": 13.533}, "sites": [["Ta", "2a", 0, 0, 0], ["Ta", "4e", 0, 0, 0.3324], ["B", "2b", 0, 0, 0.5], ["C", "4e", 0, 0, 0.1677]], "relaxed_in": "r²SCAN", "starting_structure": "a calculated one from the Alexandria database"}, "values": {"sites": {"Ta1": {"Vzz_1e21_V_per_m2": 14.9, "asymmetry": 0.0, "isotope": "181Ta", "quadrupole_coupling_size_MHz": 1145, "highest_NQR_line_MHz": 245}, "Ta2": {"Vzz_1e21_V_per_m2": -6.57, "asymmetry": 0.0, "isotope": "181Ta", "quadrupole_coupling_size_MHz": 503, "highest_NQR_line_MHz": 108}, "B": {"Vzz_1e21_V_per_m2": -0.09, "asymmetry": 0.0, "Vzz_axis": "along c (towards a neighbouring Ta)", "isotope": "11B", "quadrupole_coupling_size_MHz": 0.092, "highest_NQR_line_MHz": 0.046}, "C": {"Vzz_1e21_V_per_m2": 0.19, "asymmetry": 0.0}}}, "ground_state": {"method": "r²SCAN", "program": "dft", "energy_above_hull_meV_per_atom": 54, "magnetic_order": "none"}, "notes_on_the_results": {"notes": ["By Löwdin's projections, B's p orbital along the axis of Vzz holds 0.95 electrons, and the two across it 0.92 each on average. These counts move charge from anions to cations, so they compare only between sites with like neighbours, and to about 0.03 electron. In our tests an imbalance of under 0.2 electron followed the gradient poorly.", "At Ta1, Ta2 and C, a coarser mesh of k-points may change the gradient by up to a quarter, or by 0.04 × 10²¹ V/m² where it is small."]}, "run_times": {"this_property": ["r²SCAN single point with electric field gradients (6 atoms, 6,561 k-points): 7 s on 16 vCPUs (AMD EPYC).", "r²SCAN single point with electric field gradients (6 atoms, 2,700 k-points): 9 s on 4 vCPUs (AMD EPYC).", "r²SCAN single point (6 atoms, 1,600 k-points): 8 s on 4 vCPUs (AMD EPYC).", "Together these used 3.0 vCPU-minutes."]}}